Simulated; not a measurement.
{"formula": "GdVB4", "space_group": "Pbam", "property": "plasma frequency and Fermi velocity", "method": {"name": "r²SCAN", "program": "The DFT code and BoltzTraP2 26.3.1", "known_error": "In our tests on 28 metals, its plasma frequencies missed the measured ones by 13% in the median and were mostly too high, most of all in the magnets Fe and FeSn, at 1.7 and 2.6 times the measured."}, "notes": ["BoltzTraP2 interpolated the bands from 1008 irreducible k-points. The sums over the Fermi surface are at 300 K, without spin–orbit coupling. The plasma frequency is Drude's, unscreened. All electrons are taken to have one mean free path λ, which isn't calculated. Correlations that make electrons heavier are left out.", "These are the figures of the magnetic order that is given, and can change much with that order.", "The remaining notes are on the crystal's structure and ground state.", "r²SCAN can choose the wrong magnetic order in a metal."], "caution": "The crystal's structure or ground state is in some doubt; see the notes after the results.", "values": {"plasma_frequency_eV": 1.98, "rms_fermi_velocity_1e5_m_per_s": 2.72, "resistivity_times_mean_free_path_1e-16_ohm_m2": 36.8, "lowest_plasma_frequency_eV": 1.59, "highest_plasma_frequency_eV": 2.41, "resistivity_times_mean_free_path_along_best_axis_1e-16_ohm_m2": 25.1, "resistivity_times_mean_free_path_along_worst_axis_1e-16_ohm_m2": 60.7, "spin_polarisation_of_current_percent": 9}, "structure": {"cell": {"a": 6.027, "b": 11.67, "c": 3.466}, "sites": [["Gd", "4g", 0.1235, 0.1515, 0], ["V", "4g", 0.1259, 0.4177, 0], ["B", "4h", 0.0236, 0.6911, 0.5], ["B", "4h", 0.114, 0.5469, 0.5], ["B", "4h", 0.1374, 0.9673, 0.5], ["B", "4h", 0.2162, 0.8149, 0.5]], "relaxed_in": "r²SCAN", "starting_structure": "a calculated one from the Materials Project"}, "ground_state": {"method": "r²SCAN", "program": "dft", "energy_above_hull_meV_per_atom": 7, "magnetic_order": "ferromagnetic", "kind_of_order_is_decided_in_this_method": false}, "notes_on_the_results": {"notes": ["The plasma frequency is 2.41 eV along c, 1.83 along b and 1.59 along a, with a root mean square of 1.98.", "The resistivity times λ is 25.1 × 10⁻¹⁶ Ω m² along c, 39.5 along b and 60.7 along a, with a harmonic mean of 36.8.", "The mean plasma frequency is 1.46 eV for the majority spin and 1.33 eV for the minority spin, which add in squares. In these sums the two spins have 0.07 and 0.13 states per eV and atom, with root-mean-square velocities of 3.34 and 2.29 × 10⁵ m/s. With one relaxation time, the current's spin polarisation is 9%, in favour of the majority spin.", "The remaining notes are on the crystal's structure and ground state.", "The magnetic order is undecided, since the lowest states are too close to rank with confidence."]}, "run_times": {"this_property": ["r²SCAN single point with band energies, 10 runs (24 atoms, 384 k-points, spin-polarised): from 37 s (bands at 66 k-points) to 1.7 min (bands at 336 k-points) on 16 vCPUs (AMD EPYC), summing to 12 min.", "BoltzTraP2, band interpolation and Boltzmann transport, 4 runs (24 atoms, 12 bands): from 3 s (66 irreducible k-points) to 16 s (1,008 irreducible k-points) on 4 vCPUs (Intel Xeon), summing to 28 s.", "Together these used 3.2 vCPU-hours."]}}